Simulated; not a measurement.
{"film": "amorphous In–Ga–Zn oxide (In:Ga:Zn = 1:1:4)", "defect": "two H in an oxygen vacancy", "method": "Plane-wave PAW DFT in VASP 6.6.1, with the potentials In_d, Ga_d_GW, Zn, O and H, at 450 eV, in a periodic amorphous cell of about 72 metal atoms, made self-consistent at the one k-point (¼, ¼, ¼). Each run begins with a rough one in PBEsol, which in a charged cell gives a BRMIX warning, as it starts from neutral atoms. Every run is a single point at a structure that r²SCAN relaxed in our DFT code, in a cell that a learned potential had quenched. A defect's structure is a minimum from a search about one site. It needn't be the lowest there, nor its charge the stable one. The cell has one defect for about 100 O, and a uniform background cancels any charge. Its O are matched to the perfect film's by the least movement, which also names any vacant site, and a distance from the defect is from the nearest of that site and its H. r²SCAN and LAK are meta-GGAs, and HSE06 is a screened hybrid. A shift is a core electron's binding energy, as XPS sees it, less its element's mean in the perfect cell. An initial-state shift has no hole, and is that of the depth of r²SCAN's 1s level, for the metals too. A shift with the hole comes from the cost in total energy of taking an electron from one atom's O 1s, In 3d, Ga 2p or Zn 2p shell and out of the cell, while the valence electrons relax, without spin, and the atoms and the other core electrons are held. That cost less the 1s level's depth is set against its mean over eight O, or two atoms of that metal, drawn at random from the perfect cell, and the difference is added to the initial-state shift. A defect's cell is aligned with the perfect one on the levels of the half of the atoms that lie furthest from the defect. The atoms described are any hydroxyl's O, the nearest metal to any H on metal and, where electrons are trapped, the nearby metal or pair of metals whose spheres gain most s electrons in r²SCAN. Beside an H, those must also match the metals that hold the electrons in our DFT code. If that leaves no O or no metal, the most changed one is added, which is that within 4 Å whose 1s level the defect moves most, up or down. In, Ga and Zn count as bonded to O within 2.65, 2.35 and 2.5 Å, and to H within 2.45, 2.2 and 2.25, and H to O within 1.3.", "film's_making": "The film is modelled by 6 cubic, periodic and stoichiometric cells of 156 atoms, with no surface and no hydrogen of their own. A learned potential cooled each from a melt, at 10 K/ps from 1,900 to 700 K, at no pressure. 2 more of this film's cells were dropped for beginning to crystallise. r²SCAN relaxed the cells to zero pressure, though a cube keeps a shear stress of about 1 GPa, and aged them: it put a vacancy (neutral, and +2) or a proton at each O, or a hydride beside each metal atom, relaxed, undid that and relaxed again, and kept any form that was over 0.04 eV lower with no O–O or metal–metal bond. A wider search can still find lower ones. A sputtered or ALD film isn't made so, and its structure may differ.", "known_errors": "An initial-state shift can have the wrong sign beside a defect: in our first 450 or so defects, r²SCAN's hole added 0.4 to 1.0 eV at a hydroxyl, and took 0.3 to 1.0 eV from a metal with trapped electrons, 0.2 ± 0.1 from a hydride's metal and 0.1 ± 0.2 from an O beside a vacancy. Beside a charged defect that was alone, with no free carriers, the shifts would be roughly 0.2 eV higher for each positive charge and lower for each negative one, which can be 100% of them, and that isn't added. The few drawn atoms leave the zero of the shifts with a hole unsure by about 0.04 eV, or 8% of a shift of 0.5 eV. In five defects' cells, a cutoff of 600 eV or four k-points moved r²SCAN's shifts by at most 0.01 eV, or 2% of their mean size. Between gases, such shifts were within about 5% of those of PySCF with all electrons, though each metal had only two or three gases. No larger cell was tried, and no second code has repeated a film.", "lab_check": "Against hydroxyls' measured O 1s shifts in eight crystalline hydroxides and oxyhydroxides, r²SCAN's were 14% (0.16 eV) off on average, mostly too small, which passes our bar of 25%. LAK's and HSE06's were 12% off. In amorphous InGaZnO₄, ZnGa₂O₄ and ZnAl₂O₄, seven separations of O 1s from a metal's line, less the same in that metal's own oxide, were 92% (0.23 eV) off in r²SCAN, which misses that bar, though the sources themselves scatter by 0.1 to 0.3 eV. The shifts of metal–metal bonds in GaSe and InSe had the right sign and were 33% too small, but are too few for a test. No shift at a vacancy or a hydride was checked.", "series": "XPS shifts: pairs of H in oxygen vacancies in amorphous In–Ga–Zn oxide (In:Ga:Zn = 1:1:4)", "cell": {"name": "cell 2, site 110", "atoms_with_no_defect": "In12 Ga12 Zn48 O84", "side_Å": 12.43, "film's_density_g/cm³": 5.7}, "charge": "0", "hydrogen_is": "two H on metals", "metals_about_the_vacant_site_in_the_perfect_film": "Zn4", "atoms_within_4_Å_of_the_defect_or_described_below,_by_their_numbers_in_this_cell,_xyz_in_Å": "the vacant site: 0.63 -1.21 -0.86; H 155: 0.00 0.00 0.00; H 156: -0.49 -1.71 -2.02; Zn 27: 0.58 -2.90 -1.65; Zn 66: 0.34 -1.21 1.09; Zn 68: -1.17 -0.25 -1.30; O 115: 1.57 -2.46 0.06; Zn 34: 2.72 -0.96 -0.58; In 7: -0.86 2.11 0.97; O 103: -2.14 1.45 -0.59; O 87: -0.58 0.91 -2.87; O 119: 1.31 2.13 1.21; O 72: 2.56 0.68 -1.62; O 102: -3.09 -1.06 -0.95; O 101: -0.51 -4.49 -1.25; O 117: -1.23 -2.32 1.27; O 83: -2.55 -1.61 -4.22; Zn 36: -1.39 -0.06 -4.43; Zn 41: -3.50 -2.07 -2.58; O 142: 0.94 -0.72 2.86; O 148: 1.92 -3.53 -2.85; O 112: -1.54 1.00 2.59; Zn 63: -1.77 -3.36 -4.47; O 75: 0.03 -2.79 -5.16; Zn 56: 2.28 0.75 2.36; Zn 40: 2.50 2.39 -0.44; Zn 60: -1.10 -4.12 0.53; Zn 44: -1.41 2.59 -2.05; O 76: 3.49 -0.05 1.00; O 90: 4.08 -1.68 -1.88; Ga 14: -2.99 -1.98 0.61; In 9: 1.48 1.34 -3.41; O 84: -0.58 3.72 -0.57; Zn 58: 2.61 -3.86 1.04; Zn 26: 1.09 -1.22 -5.47; Zn 38: 1.24 -4.17 -4.44; Zn 35: 3.60 -3.57 -2.02; O 130: -3.71 -4.03 -2.54", "about_this_form": ["The film doesn't go back once this defect is undone, so its changes include a lasting rearrangement."], "atoms": [{"line": "O 1s of atom 115", "is": "the most changed O within 4 Å", "neighbours_(and_how_many_O_each_metal_has)": "Zn at 1.99 Å (4 O), Zn at 2.00 Å (4 O), Zn at 2.02 Å (3 O), Zn at 2.03 Å (3 O)", "from_the_defect_Å": 1.81, "in_the_perfect_film": "Zn at 1.90 Å (4 O), Zn at 1.95 Å (4 O), Zn at 2.03 Å (4 O), Zn at 2.07 Å (4 O)", "moved_from_there_Å": 1.23, "initial-state_shift_in_r²SCAN_eV": 0.17, "of_which_the_change_from_the_perfect_film_eV": 0.51, "shift_with_the_hole_eV": {"r²SCAN": 0.02, "LAK": 0.02, "HSE06": 0.0}}, {"line": "Zn 2p of atom 66", "is": "the nearest metal to an H on metal", "neighbours": "O at 1.93, 1.93 and 2.03 Å; H at 1.66 Å; nearest metal Zn at 2.92 Å", "from_the_defect_Å": 1.66, "in_the_perfect_film": "O at 1.92, 1.99, 2.02 and 2.03 Å; nearest metal Zn at 2.87 Å", "moved_from_there_Å": 0.48, "initial-state_shift_in_r²SCAN_eV": 0.29, "of_which_the_change_from_the_perfect_film_eV": 0.3, "shift_with_the_hole_eV": {"r²SCAN": -0.01, "LAK": -0.05, "HSE06": -0.04}}, {"line": "Zn 2p of atom 27", "is": "the nearest metal to an H on metal", "neighbours": "O at 1.91, 1.96 and 2.02 Å; H at 1.65 Å; nearest metal Zn at 3.01 Å", "from_the_defect_Å": 1.65, "in_the_perfect_film": "O at 1.88, 1.97, 2.01 and 2.07 Å; nearest metal Zn at 2.70 Å", "moved_from_there_Å": 0.44, "initial-state_shift_in_r²SCAN_eV": 0.13, "of_which_the_change_from_the_perfect_film_eV": 0.3, "shift_with_the_hole_eV": {"r²SCAN": -0.18, "LAK": -0.22, "HSE06": -0.21}}], "other_atoms_within_4_Å": {"columns": "the atom (and its neighbours), its distance from the defect in Å, its initial-state shift in r²SCAN, and the change in that from the perfect film, in eV", "rows": ["Zn 68 (3 O and 2 H, was 4 O) 1.76 0.63 0.36", "Zn 34 (4 O) 2.12 -0.06 0.22", "In 7 (5 O) 2.48 -0.01 -0.13", "O 103 (In2Zn2) 2.65 -0.30 -0.44", "O 87 (InZn3) 2.75 0.17 -0.29", "O 119 (InZn3) 2.78 -0.03 -0.47", "O 72 (InZn3) 2.80 -0.26 -0.10", "O 102 (InGaZn2) 2.88 0.29 -0.09", "O 101 (GaZn2) 2.88 -0.10 0.05", "O 117 (GaZn3) 2.92 0.12 0.13", "O 83 (Zn3) 3.01 -0.13 0.16", "Zn 36 (4 O) 3.05 0.11 -0.07", "Zn 41 (4 O) 3.08 -0.08 0.03", "O 142 (InZn3) 3.10 -0.22 -0.08", "O 148 (Zn3) 3.14 -0.53 -0.05", "O 112 (In2Zn, was In3Zn) 3.18 -0.67 -0.36", "Zn 63 (4 O) 3.22 0.46 0.10", "O 75 (Zn4) 3.36 0.06 0.14", "Zn 56 (4 O) 3.37 -0.10 -0.02", "Zn 40 (5 O, was 4 O) 3.49 -0.06 -0.37", "Zn 60 (4 O) 3.56 0.01 0.22", "Zn 44 (4 O) 3.59 0.20 -0.32", "O 76 (Zn4, was Zn3) 3.60 -0.21 0.30", "O 90 (Zn4) 3.63 -0.12 -0.16", "Ga 14 (4 O) 3.64 -0.22 0.10", "In 9 (5 O) 3.70 -0.16 -0.24", "O 84 (InZn3) 3.80 -0.18 -0.11", "Zn 58 (4 O) 3.82 0.10 0.17", "Zn 26 (4 O) 3.83 -0.12 -0.23", "Zn 38 (4 O) 3.87 -0.03 0.10", "Zn 35 (4 O) 3.97 -0.11 0.13", "O 130 (Ga2Zn) 4.00 -0.17 -0.17"]}, "initial-state_shifts_in_r²SCAN_of_the_cell's_83_O": {"mean_change_from_the_perfect_film_of_the_17_within_4_Å_eV": -0.06, "greatest_eV": {"here": 1.3, "at_the_same_sites_in_the_perfect_film": 1.3}, "number_over_+0.8_eV": {"here": 3, "at_the_same_sites_in_the_perfect_film": 3}}, "mean_seconds_for_one_hole_on_16_vCPUs,_with_the_last_two_starting_from_r²SCAN's_orbitals": {"the start in PBEsol": 227, "r²SCAN": 348, "LAK": 411, "HSE06": 2855}, "run_times": ["r²SCAN ground state, with core levels and field gradients, in VASP, 2 runs (156 to 157 atoms): 566 to 633 s each on 16 vCPUs (AMD EPYC).", "single points with a core hole in r²SCAN, then LAK, then HSE06, in VASP, 3 runs (157 atoms): 3,175 to 4,289 s each on 16 vCPUs (AMD EPYC).", "LAK ground state, with core levels and field gradients, in VASP (157 atoms): 484 s on 16 vCPUs (Intel Xeon).", "HSE06 ground state, with core levels and field gradients, in VASP (157 atoms): 2,035 s on 16 vCPUs (Intel Xeon)."]}